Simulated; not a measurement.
{"formula": "Rb4Ge3B6O17", "space_group": "Cc", "property": "spin–orbit splittings at the band edges", "method": {"name": "r²SCAN with spin–orbit coupling", "program": "dft", "known_error": "In our tests on 11 semiconductors with no atom heavier than tellurium, r²SCAN's split-off energies were typically 5% under the measured ones (in Carrier and Wei, arXiv:cond-mat/0403409), while its gaps are usually too narrow, and its spin splittings have had only one test against measurement (Sakano et al., arXiv:1205.3005)."}, "notes": ["The bands, and so the gap, were made self-consistent with spin–orbit coupling, with no atom moved.", "Coordinates of k are in the reciprocal axes of the conventional cell.", "The remaining notes are on the crystal's structure and ground state.", "The gap in r²SCAN is typically 20 to 30% too narrow, by our tests."], "structure": {"cell": {"a": 11.859, "b": 6.967, "c": 20.259, "beta": 103.81}, "sites": [["Rb", "4a", 0, 0.1672, 0], ["Rb", "4a", 0.0909, 0.2667, 0.1846], ["Rb", "4a", 0.2912, 0.2555, 0.7386], ["Rb", "4a", 0.3025, 0.2418, 0.9224], ["Ge", "4a", 0.1242, 0.2726, 0.3823], ["Ge", "4a", 0.1853, 0.3453, 0.541], ["Ge", "4a", 0.4714, 0.2763, 0.2129], ["B", "4a", 0.0281, 0.0949, 0.8427], ["B", "4a", 0.2906, 0.3164, 0.1003], ["B", "4a", 0.3223, 0.3064, 0.3345], ["B", "4a", 0.3296, 0.025, 0.5858], ["B", "4a", 0.4698, 0.0677, 0.3283], ["B", "4a", 0.4785, 0.2234, 0.0805], ["O", "4a", 0.0428, 0.0549, 0.773], ["O", "4a", 0.0487, 0.2431, 0.531], ["O", "4a", 0.0515, 0.2466, 0.6507], ["O", "4a", 0.0521, 0.292, 0.8634], ["O", "4a", 0.1075, 0.0271, 0.3918], ["O", "4a", 0.1847, 0.4254, 0.0732], ["O", "4a", 0.2066, 0.3589, 0.3264], ["O", "4a", 0.2161, 0.3501, 0.4599], ["O", "4a", 0.2518, 0.1101, 0.094], ["O", "4a", 0.3045, 0.2192, 0.591], ["O", "4a", 0.3314, 0.3612, 0.1745], ["O", "4a", 0.349, 0.1178, 0.3324], ["O", "4a", 0.3798, 0.3508, 0.0642], ["O", "4a", 0.4025, 0.4504, 0.3429], ["O", "4a", 0.4364, 0.0175, 0.0758], ["O", "4a", 0.4695, 0.0543, 0.254], ["O", "4a", 0.4884, 0.1241, 0.8579]], "relaxed_in": "r²SCAN", "starting_structure": "a calculated one from the Materials Project"}, "values": {"r²SCAN_gap_without_the_coupling_eV": 4.75, "r²SCAN_gap_with_the_coupling_eV": 4.75, "valence_top_at": "near k = (0.5, 0.5, −0.33)", "conduction_bottom_at": "Γ", "valence_spin_splitting_meV": 0, "valence_spin_splitting_coefficient_α_eV_Å": "under 0.05", "conduction_spin_splitting_meV": 0, "conduction_spin_splitting_coefficient_α_eV_Å": "under 0.05"}, "ground_state": {"method": "r²SCAN", "program": "dft", "energy_above_hull_meV_per_atom": 0, "magnetic_order": "none"}, "notes_on_the_results": {"notes": ["Without the coupling, neither edge is a threefold level that lies clear of the other bands, so no split-off energy is given.", "Spins at the valence edge: the band's two branches lie within 1 meV of each other. Near the zone-boundary point k = (0.5, 0.5, −0.5) they have no splitting that is linear in k, or one with a coefficient under 0.05 eV Å.", "Spins at the conduction edge: the band's two branches lie within 1 meV of each other. Near Γ they have no splitting that is linear in k, or one with a coefficient under 0.05 eV Å."]}, "run_times": {"this_property": ["r²SCAN+SOC single point with band energies (60 atoms, 15 k-points, with a search for the band edges over many further k-points): 4.5 min on 16 vCPUs (AMD EPYC)."]}}